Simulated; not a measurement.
{"formula": "La2ZnSi2", "space_group": "P4/mbm", "property": "relaxed structure and formation energy", "method": {"name": "r²SCAN", "program": "dft", "known_error": "On alloys and other crystals with few anions or none in our tests, it missed measured formation enthalpies by 0.05 eV per atom and volumes by 1.5% on average. Its competing phases and elements may have used any of our builds. Put on one zero, their energies agreed within 0.13 meV per atom in nine of ten, but about one magnetic run in fifty ended in another state."}, "notes": ["A learned potential took the relaxation's first steps, and DFT finished it. No distortion of lower symmetry was looked for, except any that an order of spins or orbitals brings, so the crystal may be unstable against one.", "The hull is built from a list of measured and predicted phases of these elements, in the same method. Most of those were relaxed by a learned potential and then loosely by DFT, which in a few left the potential's cell as it was.", "The states at the Fermi level are averaged over about 0.1 eV.", "The formation energy is relative to double hcp La, hcp Zn and diamond Si."], "structure": {"cell": {"a": 7.322, "c": 4.511}, "sites": [["La", "4g", 0.1806, 0.6806, 0], ["Zn", "2b", 0, 0, 0.5], ["Si", "4h", 0.3852, 0.8852, 0.5]], "relaxed_in": "r²SCAN", "before_relaxation": {"source": "a calculated one from the Alexandria database", "space_group": "P4/mbm", "cell": {"a": 7.355, "c": 4.461}, "sites": [["La", "4g", 0.181, 0.681, 0], ["Zn", "2b", 0, 0, 0.5], ["Si", "4h", 0.3848, 0.8848, 0.5]]}}, "values": {"formation_energy_eV_per_atom": -0.627, "energy_above_hull_meV_per_atom": 131, "cohesive_energy_eV_per_atom": 4.36, "band_gap_eV": 0.0, "states_at_fermi_level_per_eV_per_atom": 0.47, "unenhanced_sommerfeld_coefficient_mJ_per_K2_per_mol_of_atoms": 1.1, "density_g_per_cm3": 5.48, "volume_Å3_per_atom": 24.18, "magnetic_order": "none", "dimensions_of_bonding": 3, "is_polar": false, "nearest_neighbours_Å": {"Si–Si": 2.38, "Zn–Si": 2.94, "La–Si": 3.09}, "neighbours": {"La": "6 Si (2 at 3.09 and 4 at 3.16 Å), 4 Zn at 3.51 Å and 5 La (1 at 3.74 and 4 at 3.80 Å)", "Zn": "4 Si at 2.94 Å and 8 La at 3.51 Å", "Si": "1 Si at 2.38 Å, 2 Zn at 2.94 Å and 6 La (2 at 3.09 and 4 at 3.16 Å)"}, "lowest_mixture_of_other_formulas": [{"formula": "LaZnSi", "space_group": "P6_3/mmc", "share_of_atoms": 0.6, "formation_energy_eV_per_atom": -0.723, "structure_is_by_analogy": true}, {"formula": "LaSi", "space_group": "Cmcm", "share_of_atoms": 0.4, "formation_energy_eV_per_atom": -0.809, "structure_is_from": "the Materials Project"}], "energy_above_that_mixture_meV_per_atom": 131}, "notes_on_the_results": {"notes": ["Another structure of this formula, one from Alexandria in space group C2/m, lies 89 meV per atom below the crystal. That structure has a formation energy of −0.716 eV per atom and 23.5 Å³ per atom, and is listed with 10 atoms in its primitive cell. On its own mesh of k-points, that structure's gap is zero in r²SCAN.", "The relaxed crystal is itself among the listed phases, one built by analogy with a form of La₂MgSi₂.", "No lower state came from starting with parallel or opposed spins."]}, "run_times": {"relaxation_and_ground_state": ["The learned potential PET-MAD, first guess at the structure, which DFT may not use (10 atoms): 10 s on 4 vCPUs (AMD EPYC).", "r²SCAN single point, 10 runs: from 11 s (10 atoms, 45 k-points, spin-polarised) to 45 s (10 atoms, 128 k-points, spin-polarised, light settings) on 4 vCPUs (Intel Xeon), summing to 3.9 min.", "r²SCAN single point (20 atoms, 64 k-points, spin-polarised, light settings): 13 s on 16 vCPUs (Intel Xeon).", "r²SCAN relaxation (10 atoms, 160 k-points, 6 steps): 11 s on 16 vCPUs (Intel Xeon).", "r²SCAN single point with band energies (10 atoms, 180 k-points, bands at 118 k-points): 9 s on 16 vCPUs (Intel Xeon).", "Together these used 25 vCPU-minutes."]}}